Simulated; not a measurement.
{"series": "on hydroxylated wurtzite ZnO(0001), with 5.6 bridging OH per nm²: M(NMe₂)₄ binds at O–H and loses NMe₂ as HNMe₂", "what_changes": "the central atom M", "about": "These values are gathered from the members' own records, and the series may have further members that aren't given here. A pair of members is compared in the methods that have both. The methods disagree on it if two put it in opposite orders, each by more than any stated margin, and it's otherwise too close to tell if one is within that margin. Signs are counted likewise. A percentage is null where the mean size is within the margin. Agreement between methods doesn't show that they're right.", "quantities": [{"quantity": "the barrier from the lowest earlier minimum on the surface to the saddle, in eV"}, {"quantity": "the largest rise on the whole way from the reactants to the products, any desorption included, in eV"}, {"quantity": "the saddle's energy from the gas, in eV", "methods_and_checks": ["Plane-wave PAW DFT on slabs in the DFT code, with no zero-point terms. A learned potential proposed the structures, r²SCAN+rVV10 converged them, and any other method is a single point on those. This sort of step missed our check against measurements. Against 4 measured apparent activation energies, of silanes with silica's OH and of water with Al–CH₃, with zero-point terms added, r²SCAN+rVV10 was off by 0.27 eV on average (31% of their mean size), and too low in 2. On the same structures the error was 0.26 eV (30%) in HSE06-D3(BJ), 0.28 eV (33%) in rev-vdW-DF2, 0.48 eV (56%) in RPBE. Of 5 differences over 0.3 eV between those cases, r²SCAN+rVV10 had the right sign in 3, and was off by 0.45 eV (55%) on average. One reference was measured in supercritical CO₂, and one is our slope through two measured rates. No barrier of a metal precursor, or on a nitride, was checked. As a rough test of energies, one molecule's ligand exchanges in r²SCAN+rVV10 released this share of a whole cycle's measured heat, which includes the film's condensation: 72% for Al₂O₃. RPBE has no dispersion term, so can put a state that dispersion binds, as it does a large adsorbed molecule, far too high. The methods' agreement is therefore also counted without it."], "members": [{"member": "Hf", "note": "Its own record lists a doubt.", "r²SCAN+rVV10": -2.74, "HSE06-D3(BJ)": -2.81, "rev-vdW-DF2": -2.3, "RPBE": -0.01}, {"member": "Sn", "note": "Its own record lists a doubt.", "r²SCAN+rVV10": -2.46, "HSE06-D3(BJ)": -2.33, "rev-vdW-DF2": -1.9, "RPBE": 0.75}, {"member": "Zr", "note": "Its own record lists a doubt.", "r²SCAN+rVV10": -2.72, "HSE06-D3(BJ)": -2.79, "rev-vdW-DF2": -2.3, "RPBE": -0.01}], "agreement": {"margin": 0.03, "all methods but RPBE": {"on_each_member's_sign": {"agree": 3, "disagree": 0}, "on_each_pair's_order": {"agree": 2, "disagree": 0, "too_close_to_tell": 1}}, "all methods": {"on_each_member's_sign": {"agree": 0, "disagree": 1, "too_close_to_tell": 2}, "on_each_pair's_order": {"agree": 2, "disagree": 0, "too_close_to_tell": 1}}, "HSE06-D3(BJ) against r²SCAN+rVV10": {"on_each_member's_sign": {"agree": 3, "disagree": 0}, "on_each_pair's_order": {"agree": 2, "disagree": 0, "too_close_to_tell": 1}, "mean_difference": -0.00333, "mean_absolute_difference_as_percent_of_the_mean_size": 3.4, "mean_absolute_difference_in_changes_between_members_as_percent_of_their_mean_size": 71.4}, "rev-vdW-DF2 against r²SCAN+rVV10": {"on_each_member's_sign": {"agree": 3, "disagree": 0}, "on_each_pair's_order": {"agree": 2, "disagree": 0, "too_close_to_tell": 1}, "mean_difference": 0.473, "mean_absolute_difference_as_percent_of_the_mean_size": 17.9, "mean_absolute_difference_in_changes_between_members_as_percent_of_their_mean_size": 50.0}, "RPBE against r²SCAN+rVV10": {"on_each_member's_sign": {"agree": 0, "disagree": 1, "too_close_to_tell": 2}, "on_each_pair's_order": {"agree": 2, "disagree": 0, "too_close_to_tell": 1}, "mean_difference": 2.88, "mean_absolute_difference_as_percent_of_the_mean_size": 109.2, "mean_absolute_difference_in_changes_between_members_as_percent_of_their_mean_size": 178.6}}}, {"quantity": "the adsorption energy, in eV", "methods_and_checks": ["Plane-wave PAW DFT on slabs in the DFT code, with no zero-point terms. A learned potential proposed the structures, r²SCAN+rVV10 converged them, and any other method is a single point on those. This sort of step missed our check against measurements. Against 4 measured apparent activation energies, of silanes with silica's OH and of water with Al–CH₃, with zero-point terms added, r²SCAN+rVV10 was off by 0.27 eV on average (31% of their mean size), and too low in 2. On the same structures the error was 0.26 eV (30%) in HSE06-D3(BJ), 0.28 eV (33%) in rev-vdW-DF2, 0.48 eV (56%) in RPBE. Of 5 differences over 0.3 eV between those cases, r²SCAN+rVV10 had the right sign in 3, and was off by 0.45 eV (55%) on average. One reference was measured in supercritical CO₂, and one is our slope through two measured rates. No barrier of a metal precursor, or on a nitride, was checked. As a rough test of energies, one molecule's ligand exchanges in r²SCAN+rVV10 released this share of a whole cycle's measured heat, which includes the film's condensation: 72% for Al₂O₃. RPBE has no dispersion term, so can put a state that dispersion binds, as it does a large adsorbed molecule, far too high. The methods' agreement is therefore also counted without it."], "members": [{"member": "Hf", "note": "Its own record lists a doubt. In its adsorbed state a bond of the surface's own has already changed.", "r²SCAN+rVV10": -3.36, "HSE06-D3(BJ)": -3.3, "rev-vdW-DF2": -2.68, "RPBE": 0.22}, {"member": "Sn", "note": "Its own record lists a doubt. In its adsorbed state a bond of the surface's own has already changed.", "r²SCAN+rVV10": -2.88, "HSE06-D3(BJ)": -2.76, "rev-vdW-DF2": -2.24, "RPBE": 0.43}], "agreement": {"margin": 0.03, "all methods but RPBE": {"on_each_member's_sign": {"agree": 2, "disagree": 0}, "on_each_pair's_order": {"agree": 1, "disagree": 0}}, "all methods": {"on_each_member's_sign": {"agree": 0, "disagree": 2}, "on_each_pair's_order": {"agree": 1, "disagree": 0}}, "HSE06-D3(BJ) against r²SCAN+rVV10": {"on_each_member's_sign": {"agree": 2, "disagree": 0}, "on_each_pair's_order": {"agree": 1, "disagree": 0}, "mean_difference": 0.09, "mean_absolute_difference_as_percent_of_the_mean_size": 2.9, "mean_absolute_difference_in_changes_between_members_as_percent_of_their_mean_size": 12.5}, "rev-vdW-DF2 against r²SCAN+rVV10": {"on_each_member's_sign": {"agree": 2, "disagree": 0}, "on_each_pair's_order": {"agree": 1, "disagree": 0}, "mean_difference": 0.66, "mean_absolute_difference_as_percent_of_the_mean_size": 21.2, "mean_absolute_difference_in_changes_between_members_as_percent_of_their_mean_size": 8.3}, "RPBE against r²SCAN+rVV10": {"on_each_member's_sign": {"agree": 0, "disagree": 2}, "on_each_pair's_order": {"agree": 1, "disagree": 0}, "mean_difference": 3.45, "mean_absolute_difference_as_percent_of_the_mean_size": 110.4, "mean_absolute_difference_in_changes_between_members_as_percent_of_their_mean_size": 56.2}}}, {"quantity": "the reaction energy, in eV", "methods_and_checks": ["Plane-wave PAW DFT on slabs in the DFT code, with no zero-point terms. A learned potential proposed the structures, r²SCAN+rVV10 converged them, and any other method is a single point on those. This sort of step missed our check against measurements. Against 4 measured apparent activation energies, of silanes with silica's OH and of water with Al–CH₃, with zero-point terms added, r²SCAN+rVV10 was off by 0.27 eV on average (31% of their mean size), and too low in 2. On the same structures the error was 0.26 eV (30%) in HSE06-D3(BJ), 0.28 eV (33%) in rev-vdW-DF2, 0.48 eV (56%) in RPBE. Of 5 differences over 0.3 eV between those cases, r²SCAN+rVV10 had the right sign in 3, and was off by 0.45 eV (55%) on average. One reference was measured in supercritical CO₂, and one is our slope through two measured rates. No barrier of a metal precursor, or on a nitride, was checked. As a rough test of energies, one molecule's ligand exchanges in r²SCAN+rVV10 released this share of a whole cycle's measured heat, which includes the film's condensation: 72% for Al₂O₃. RPBE has no dispersion term, so can put a state that dispersion binds, as it does a large adsorbed molecule, far too high. The methods' agreement is therefore also counted without it."], "members": [{"member": "Hf", "note": "Its own record lists a doubt. In RPBE another of its products lies lower.", "r²SCAN+rVV10": -3.19, "HSE06-D3(BJ)": -3.21, "rev-vdW-DF2": -2.68, "RPBE": -0.7}, {"member": "Sn", "note": "Its own record lists a doubt.", "r²SCAN+rVV10": -2.26, "HSE06-D3(BJ)": -2.19, "rev-vdW-DF2": -1.78, "RPBE": 0.0}, {"member": "Zr", "note": "Its own record lists a doubt.", "r²SCAN+rVV10": -3.11, "HSE06-D3(BJ)": -3.18, "rev-vdW-DF2": -2.69, "RPBE": -0.91}], "agreement": {"margin": 0.03, "all methods but RPBE": {"on_each_member's_sign": {"agree": 3, "disagree": 0}, "on_each_pair's_order": {"agree": 2, "disagree": 0, "too_close_to_tell": 1}}, "all methods": {"on_each_member's_sign": {"agree": 2, "disagree": 0, "too_close_to_tell": 1}, "on_each_pair's_order": {"agree": 2, "disagree": 1}}, "HSE06-D3(BJ) against r²SCAN+rVV10": {"on_each_member's_sign": {"agree": 3, "disagree": 0}, "on_each_pair's_order": {"agree": 2, "disagree": 0, "too_close_to_tell": 1}, "mean_difference": -0.00667, "mean_absolute_difference_as_percent_of_the_mean_size": 1.9, "mean_absolute_difference_in_changes_between_members_as_percent_of_their_mean_size": 15.1}, "rev-vdW-DF2 against r²SCAN+rVV10": {"on_each_member's_sign": {"agree": 3, "disagree": 0}, "on_each_pair's_order": {"agree": 2, "disagree": 0, "too_close_to_tell": 1}, "mean_difference": 0.47, "mean_absolute_difference_as_percent_of_the_mean_size": 16.5, "mean_absolute_difference_in_changes_between_members_as_percent_of_their_mean_size": 9.7}, "RPBE against r²SCAN+rVV10": {"on_each_member's_sign": {"agree": 2, "disagree": 0, "too_close_to_tell": 1}, "on_each_pair's_order": {"agree": 2, "disagree": 1}, "mean_difference": 2.32, "mean_absolute_difference_as_percent_of_the_mean_size": 81.2, "mean_absolute_difference_in_changes_between_members_as_percent_of_their_mean_size": 31.2}}}]}